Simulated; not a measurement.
{"formula": "V3Si", "space_group": "Pm-3n", "property": "surface energy and work function", "of": {"face": "(1 0 0)", "termination": "half a plane of V, with V2Si at 1.17 Å beneath it as cut"}, "method": {"name": "r²SCAN on a slab", "program": "dft", "known_error": "In our r²SCAN tests on four faces of Fe and Ni, work functions were 0.25 to 1.0 eV too low, and Fe's mean surface energy matched measurement; other magnets' are untested."}, "notes": ["The slab was started in the crystal's magnetic order, and no other was tried at the face.", "The surface stress is rough: in our test on one face of a metal, it went from 0.8 to 1.9 N/m with the mesh and the thickness.", "The cut leaves half of one plane on each side, and a face that ends in a whole plane can have very different values.", "The cut breaks 41.1 V–V (2.34 to 2.86 Å) and 27.4 V–Si (2.61 Å) bonds per nm², for the two new faces together.", "The slab is bare and stoichiometric. A learned potential (PET-OMat) chose its cut and starting positions, from which r²SCAN relaxed it. A reconstruction may have been missed, and no other thickness was tried."], "caution": "The crystal's structure or ground state is in some doubt; see the notes after the results.", "values": {"surface_energy_J_per_m2": 2.55, "work_function_eV": 3.76, "tensile_surface_stress_averaged_over_directions_N_per_m": 2.5, "outer_atoms_move_out_from_slab_middle_A": {"V": 0.03}}, "measured": ["Measured on V3Si (A15 (beta-tungsten structure), Pm-3n): work function 4.4 eV ((001) face, previous measurement quoted)."], "structure": {"cell": {"a": 4.677}, "sites": [["V", "6c", 0.25, 0, 0.5], ["Si", "2a", 0, 0, 0]], "relaxed_in": "r²SCAN", "starting_structure": "a measured one from the Crystallography Open Database", "slab": {"atoms": 48, "thickness_A": 14.0, "surface_cell": {"a": 6.61, "b": 6.61, "gamma": 90.0}}}, "ground_state": {"method": "r²SCAN", "program": "dft", "energy_above_hull_meV_per_atom": 0, "magnetic_order": "ferromagnetic", "kind_of_order_is_decided_in_this_method": false}, "notes_on_the_results": {"notes": ["Another cut of this face gives 2.51 J/m², as the mean of its two sides.", "The remaining notes are on the crystal's structure and ground state.", "The magnetic order is undecided, since the lowest states are too close to rank with confidence. DFT often gives a metal weak moments that the real one lacks, so this one's may not be real."]}, "run_times": {"this_property": ["The learned potential PET-OMat, first guess at the structure, which DFT may not use (8 atoms): 6 s on 4 vCPUs (AMD EPYC).", "The learned potential PET-OMat, screening and relaxations of candidate slabs, 3 runs (at most 96 atoms): from 41 s (1 face) to 80 s (8 faces) on 16 vCPUs (Intel Xeon), summing to 2.8 min.", "r²SCAN relaxation in a fixed cell, 4 runs (spin-polarised, cell with vacuum): from 5.4 min (24 atoms, 64 k-points, 5 steps) to 22 min (64 atoms, 24 k-points, 5 steps) on 16 vCPUs (AMD EPYC), summing to 55 min.", "r²SCAN relaxation in a fixed cell, 2 runs (spin-polarised, cell with vacuum): 29 min (48 atoms, 36 k-points, 5 steps) and 3.3 h (64 atoms, 24 k-points, 7 steps) on 32 vCPUs (AMD EPYC).", "r²SCAN single point, 9 runs (spin-polarised): from 44 s (16 atoms, 1,134 k-points) to 31 min (64 atoms, 60 k-points, cell with vacuum) on 16 vCPUs, summing to 1.8 h.", "r²SCAN single point, 3 runs (8 atoms, spin-polarised): from 83 s (2,016 k-points) to 3.2 min (1,944 k-points) on 4 vCPUs (AMD EPYC), summing to 7.5 min.", "r²SCAN relaxation in a fixed cell, with its SCF unconverged, 3 runs (spin-polarised, cell with vacuum): from 24 min (64 atoms, 24 k-points) to 47 min (48 atoms, 36 k-points, 3 steps) on 16 vCPUs (AMD EPYC), summing to 1.8 h.", "r²SCAN relaxation in a fixed cell, unfinished (64 atoms, 24 k-points, spin-polarised, cell with vacuum): 5.0 h on 32 vCPUs (AMD EPYC).", "Together these used 356 vCPU-hours.", "These runs were for 7 cuts of its faces together."]}}